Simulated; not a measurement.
{"formula": "BaSn3S4", "space_group": "Pm", "property": "piezoelectric response", "method": {"name": "r²SCAN+rVV10, from the Berry phases and stresses of strained cells, the Born charges and the vibrations at Γ, at 0 K, with the response to a field in r²SCAN", "program": "dft", "known_error": "In our tests of r²SCAN on three crystals like wurtzite, d₃₃ was 2 to 20% from the measured one, and a soft crystal's coefficients, or those whose electrons' and atoms' parts largely cancel, can be much further off."}, "notes": ["The coefficients are the independent ones of one domain, in Voigt's notation, with x along a and y in the plane of a and b. e is for a held strain, and d for a free crystal. Both change sign in the inverted crystal.", "The values leave out spin–orbit coupling."], "caution": "The crystal's structure or ground state is in some doubt; see the notes after the results.", "values": {"largest_longitudinal_e_C_per_m2": 0.45, "largest_longitudinal_d_pC_per_N": 10.6, "largest_shear_d_pC_per_N": 30.0, "size_of_hydrostatic_d_pC_per_N": 6.9, "largest_longitudinal_g_mV_m_per_N": 68.8, "largest_thickness_coupling_k2_percent": 2.3, "largest_shear_thickness_coupling_k2_percent": 2.1, "largest_clamped_film_e31f_C_per_m2": 0.53, "largest_harvesting_figure_GPa": 1.1, "e_C_per_m2": {"e11": -0.33, "e12": -0.24, "e13": -0.2, "e15": -0.18, "e24": -0.16, "e26": -0.16, "e31": -0.29, "e32": 0.29, "e33": 0.22, "e35": 0.13}, "d_pC_per_N": {"d11": -5.1, "d12": -1.1, "d13": -0.5, "d15": -8.2, "d24": -6.6, "d26": -4.2, "d31": -17.0, "d32": 11.6, "d33": 3.5, "d35": 11.5}, "elastic_constants_GPa": {"C11": 49.0, "C12": 36.7, "C13": 21.2, "C22": 75.3, "C23": 23.6, "C33": 77.9, "C44": 25.2, "C55": 20.1, "C66": 39.1, "C15": 3.5, "C25": -4.2, "C35": 2.9, "C46": -0.6}}, "structure": {"cell": {"a": 4.485, "b": 4.088, "c": 11.506, "beta": 91.36}, "sites": [["Ba", "1a", 0, 0, 0], ["Sn", "1a", 0.2114, 0, 0.5109], ["Sn", "1b", 0.5421, 0.5, 0.7192], ["Sn", "1b", 0.7378, 0.5, 0.2432], ["S", "1a", 0.3734, 0, 0.2508], ["S", "1a", 0.92, 0, 0.7242], ["S", "1b", 0.4952, 0.5, 0.9392], ["S", "1b", 0.8496, 0.5, 0.4585]], "relaxed_in": "r²SCAN+rVV10", "starting_structure": "a calculated one from the Materials Project"}, "ground_state": {"method": "r²SCAN+rVV10", "program": "dft", "energy_above_hull_meV_per_atom": 43, "magnetic_order": "none"}, "notes_on_the_results": {"notes": ["The longitudinal e is largest in size along (x, y, z) = (0.94, 0.00, 0.34), at −0.45 C/m². Of that, 0.00 comes from the electrons with the atoms held, and −0.45 from the atoms' shifts, to which the vibration at 200 cm⁻¹ (86% S and 10% Ba, by kinetic energy) gives −0.24.", "A plate's most nearly longitudinal thickness vibration has a coupling k² of up to 2.3%, with the plate's normal along (x, y, z) = (0.96, 0.00, 0.27). Along it, the static permittivity with the cell held is 17.3, and the stiffness against stretching is 55 GPa. A shear thickness vibration's k² is up to 2.1%, with the normal along (x, y, z) = (0.71, 0.00, 0.70). Its motion is along (x, y, z) = (0.79, 0.00, −0.61), with an e of 0.26 C/m² in size and a stiffness at zero field of 20.2 GPa. The static permittivity along that normal is 17.9.", "In a film that its substrate holds in the plane, the transverse coefficient e₃₁,f, which is the charge on its faces for a stretch in the plane, is up to 0.53 C/m² in size, with the film's normal along (x, y, z) = (−0.57, 0.00, 0.82). With that normal, e₃₁,f is +0.53 C/m² for a stretch along (x, y, z) = (0.00, 1.00, 0.00), against +0.21 for one across that. Of the +0.53, +0.17 comes from the electrons with the atoms held, and +0.36 from the atoms' shifts, to which the vibration at 49 cm⁻¹ (44% Ba, 38% Sn and 18% S, by kinetic energy) gives +0.34. The harvesting figure e₃₁,f²/ε is up to 1.1 GPa, with the normal along (x, y, z) = (−0.59, 0.22, 0.77), where the film's relative permittivity is 28.9.", "In size, the largest longitudinal d is 10.6 pC/N, along (x, y, z) = (0.92, 0.00, 0.38). The largest voltage coefficient g of a plate with electrodes on its faces, which is d over the free crystal's permittivity, both along its normal, is 68.8 mV m/N, along (x, y, z) = (0.92, 0.00, 0.39). The largest shear coefficient of any cut is 30.0 pC/N in size, with the field along (x, y, z) = (0.17, 0.00, 0.99), and the shear in the plane normal to the field. The hydrostatic coefficient, which is the polarisation that an equal pressure on all sides gives, is 6.9 pC/N in size.", "The remaining notes are on the crystal's structure and ground state.", "At its size, the gap in r²SCAN+rVV10 is typically 20 to 40% too narrow, by our tests, and can be under half the real one."]}, "run_times": {"this_property": ["r²SCAN+rVV10 finite-difference Γ-point phonons with their ground state (8 atoms, 100 k-points): 3.2 min on 16 vCPUs (Intel Xeon).", "r²SCAN DFPT permittivity and Born charges with their ground state (8 atoms, 100 k-points, 440-point k-mesh for the density and further k-points of its own for the field's response): 5.1 min on 4 vCPUs (Intel Xeon Platinum 8488C).", "r²SCAN+rVV10 single point with Berry-phase polarisation, 9 runs (8 atoms, 192 k-points): 52 s to 5.2 min each on 4 vCPUs, summing to 20 min.", "Together these used 2.5 vCPU-hours."]}}